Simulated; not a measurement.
{"formula": "WPt6Cu", "space_group": "P4/mmm", "property": "optical response and colour of a metal", "method": {"name": "r²SCAN", "program": "dft", "known_error": "In our tests on 21 metals, its reflectance near 633 nm missed the measured one by 4 percentage points in the median, but by 19 to 28 in copper, TiN and AuAl₂, and in an earlier test by 38 in VN."}, "notes": ["The spectrum is that of independent particles, without local fields or spin–orbit coupling. The free electrons' damping isn't calculated, but taken as 0.1 eV. The transitions between bands are smeared by 0.1 eV, and their lifetimes, which would smooth peaks and dips, are left out.", "A reflectance is a flat surface's at normal incidence, and the colour is that of its mirror reflection in daylight. They and ε are means over polarisations. The film is free-standing and has that mean ε, and the sunlight is AM1.5G. The sphere is far smaller than the wavelength, and a value for a range is a mean over photon energy.", "The lowest plasmon is taken as the first energy at which ε₁ rises through zero with an ε₂ under 2, or under 5 if that zero is sharp."], "caution": "The crystal's structure or ground state is in some doubt; see the notes after the results.", "structure": {"cell": {"a": 5.539, "c": 3.867}, "sites": [["W", "1a", 0, 0, 0], ["Pt", "2f", 0, 0.5, 0], ["Pt", "4k", 0.2461, 0.2461, 0.5], ["Cu", "1c", 0.5, 0.5, 0]], "relaxed_in": "r²SCAN", "starting_structure": "a guess, made by putting other elements into another crystal's structure, and relaxing or resizing it with learned potentials"}, "values": {"unscreened_plasma_energy_of_free_electrons_eV": 3.63, "least_unscreened_plasma_energy_over_polarisations_eV": 3.37, "polarisation_of_plasmon_and_onset": "across c", "lowest_plasmon_eV": null, "interband_onset_eV": null, "reflectance_percent": {"450 nm": 71, "550 nm": 71, "633 nm": 69, "650 nm": 68}, "permittivity_at_633_nm": {"ε1": 1.5, "ε2": 57}, "interband_ε2": {"0.5 eV": 36, "0.75 eV": 54, "1 eV": 65, "1.25 eV": 63, "1.5 eV": 51, "2 eV": 57, "3 eV": 19, "5 eV": 6.6}, "colour_CIELAB": {"L*": 87, "a*": -1, "b*": 0, "C*": 1}, "sunlight_absorbed_by_an_opaque_piece_percent": 32, "daylight_through_a_10_nm_film_percent": 7, "width_of_hyperbolic_range_eV": 0.0, "absorption_of_a_small_sphere_in_water_um2_per_um3": {"400 to 700 nm": 7.5, "700 to 1350 nm": 2.3}, "mean_interband_ε2_from_800_to_2500_nm": 56}, "ground_state": {"method": "r²SCAN", "program": "dft", "energy_above_hull_meV_per_atom": 0, "magnetic_order": "none"}, "notes_on_the_results": {"notes": ["The free electrons' plasma energy is 3.63 eV (3.8 across c and 3.4 along c). The plasmon is given for light polarised across c, where the crystal conducts best. That polarisation's ε₁ first rises through zero at 0.45 eV, but with an ε₂ of 53 that is too damped to count as a plasmon. That polarisation has no plasmon up to 24 eV.", "Up to 8 eV, the mean ε₂ of the transitions between bands has a local peak of 68 at 1.1 eV. For light polarised across c, the ε₂ of the transitions between bands is already over 1 at 0.3 eV, the lowest energy that is looked at, so no onset is given.", "At 633 nm, by axis, ε is −2.1 + 53i across c and 8.5 + 64i along c.", "The absorption of a small sphere of it in water has no strong, clear peak between 0.5 and 5 eV, but rises to 80 μm² per μm³ by 5 eV. The sphere's plasmon needs ε₁ near −3.5 and a small ε₂.", "From 6.93 eV to 7.65 eV, ε₁ is negative for one polarisation and positive for another, and that is the widest of several such stretches. But to count as hyperbolic it has to be larger in size than ε₂ in both, and no such range is 0.05 eV wide. Within that stretch it comes nearest at 7.16 eV, where ε is −0.53 + 5.0i across c and 0.27 + 4.9i along c.", "The remaining notes are on the crystal's structure and ground state.", "Learned potentials relaxed some other structures of this formula and put them higher, and DFT didn't calculate them, so one may still be lower."]}, "run_times": {"this_property": ["r²SCAN single point with independent-particle optics (8 atoms, 504 k-points, 252-point k-mesh for the optics, 144 bands, k·p interpolation between the k-points): 89 s on 4 vCPUs (AMD EPYC)."]}}